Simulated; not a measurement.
{"formula": "AuSn3", "space_group": "I4/mmm", "property": "Mössbauer parameters", "of": {"nucleus": "119Sn"}, "method": {"name": "r²SCAN", "program": "dft", "known_error": "In our tests its isomer shifts missed 27 measured ones by 0.12 mm/s on average, and its splittings were typically a quarter off, and too large for tin(II)."}, "notes": ["The parameters are for atoms at rest. Velocities are for the γ ray of 23.87 keV. The splitting has the sign of eQVzz, for the excited level's tabulated quadrupole moment Q of −132 mb (Stone, IAEA, INDC(NDS)-0833, 2021). A site's number counts its element's sites in the structure's order.", "The isomer shift is against CaSnO₃ or SnO₂, from the density at the nucleus by a straight line that is fitted to the measured shifts of 27 sites. How well it ranks similar crystals hasn't been tested.", "Spin–orbit coupling is left out, which can move the gradients at and beside Au and Sn. In our tests it moved some heavy elements' by next to nothing, and Bi's in Bi₂Se₃ by over half.", "The remaining notes are on the crystal's structure and ground state.", "r²SCAN puts grey tin, the reference for Sn, about 0.1 eV per atom too far below white tin, the metal (against the real difference in Mehl et al., arXiv:2010.07168). So a metal's formation energy can be about 0.1 eV too high for each Sn atom, as our fit to measured intermetallics also finds, with a wide scatter. That changes its energy above the hull only where elemental Sn is a competing phase."], "values": {"sites": {"Sn1": {"isomer_shift_mm_per_s": 2.8, "quadrupole_splitting_mm_per_s": -1.6, "Vzz_1e21_V_per_m2": 19.3, "asymmetry": 0, "Vzz_axis": "along c"}, "Sn2": {"isomer_shift_mm_per_s": 2.3, "quadrupole_splitting_mm_per_s": 0.71, "Vzz_1e21_V_per_m2": -8.55, "asymmetry": 0, "Vzz_axis": "along c (towards a neighbouring Au)"}}, "mean_isomer_shift_mm_per_s": 2.47}, "structure": {"cell": {"a": 4.069, "c": 12.462}, "sites": [["Au", "2a", 0, 0, 0], ["Sn", "2b", 0, 0, 0.5], ["Sn", "4e", 0, 0, 0.2164]], "relaxed_in": "r²SCAN", "starting_structure": "a calculated one from the Alexandria database"}, "ground_state": {"method": "r²SCAN", "program": "dft", "energy_above_hull_meV_per_atom": 83, "magnetic_order": "none"}, "notes_on_the_results": {"notes": ["By Löwdin's projections, Sn1's valence shell holds 1.80 s and 2.31 p electrons, of which the p orbital along the axis of Vzz holds 0.59 electrons, and the two across it 0.86 each on average; Sn2's valence shell holds 1.52 s and 2.59 p electrons, of which the p orbital along the axis of Vzz holds 0.98 electrons, and the two across it 0.80 each on average. These counts move charge from anions to cations, so they compare only between sites with like neighbours, and to about 0.03 electron. In our tests such counts followed large changes of a gradient, but not always those of about 10%. In a few test crystals an s electron was worth about +3.6 mm/s of shift, and a p electron −0.4."]}, "run_times": {"this_property": ["r²SCAN single point with electric field gradients (4 atoms, 9,600 k-points): 9 s on 16 vCPUs (AMD EPYC).", "r²SCAN single point with electric field gradients (4 atoms, 4,000 k-points): 28 s on 4 vCPUs (Intel Xeon).", "r²SCAN single point (4 atoms, 2,048 k-points): 30 s on 4 vCPUs (Intel Xeon).", "Together these used 6.3 vCPU-minutes."]}}